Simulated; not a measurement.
{"formula": "C2HCuN4O2", "space_group": "P2_12_12_1", "property": "effective masses", "method": {"name": "r²SCAN+rVV10 without spin–orbit coupling or phonons, as the bare bands' conductivity masses, averaged over each edge's carriers at 300 K", "program": "The DFT code and BoltzTraP2 26.3.1"}, "notes": ["A carrier's mass is the harmonic mean over directions.", "The distance to the next band is the least at one k-point, among the states within 0.1 eV of the edge.", "Coordinates of k are in the reciprocal axes of the conventional cell.", "The remaining notes are on the crystal's structure and ground state.", "r²SCAN+rVV10 puts Cu's and Ag's filled d levels too high, so such a compound's gap is typically 0.6 to 1.1 eV too narrow, and can close."], "caution": "Some of these results are doubtful; see the notes after them.", "values": {"electron_mass_mₑ": 7.3, "electron_masses_by_direction_mₑ": {"along b": 5.4, "along a": 8.0, "along c": 9.9}, "electron_density_of_states_mass_mₑ": 10, "effective_density_of_conduction_states_at_300_K_per_cm3": 8.4e+20, "conduction_bottom_at": "near k = (0.37, 0, 0)", "distance_to_the_next_conduction_band_eV": 0.0, "hole_mass_mₑ": 6.9, "hole_masses_by_direction_mₑ": {"along b": 5.3, "along a": 7.0, "along c": 9.6}, "hole_density_of_states_mass_mₑ": 9.9, "effective_density_of_valence_states_at_300_K_per_cm3": 7.8e+20, "valence_top_at": "near k = (0, 0.27, 0)", "distance_to_the_next_valence_band_eV": 0.0}, "structure": {"cell": {"a": 4.809, "b": 9.229, "c": 10.337}, "sites": [["Cu", "4a", 0.1647, 0.1456, 0.4148], ["C", "4a", 0.0488, 0.3941, 0.2431], ["C", "4a", 0.2192, 1.0009, 0.6661], ["O", "4a", 0.0461, 0.3109, 0.7733], ["O", "4a", 0.1356, 0.4173, 0.9581], ["N", "4a", 0.0003, 0.4042, 0.8572], ["N", "4a", -0.0126, 0.8286, 0.1423], ["N", "4a", 0.1308, 0.0022, 0.2757], ["N", "4a", 0.2004, 0.8968, 0.0826], ["H", "4a", 0.205, 0.3615, 0.1744]], "relaxed_in": "r²SCAN+rVV10", "starting_structure": "a measured one from the Crystallography Open Database"}, "ground_state": {"method": "r²SCAN+rVV10", "program": "dft", "energy_above_hull_meV_per_atom": 504, "magnetic_order": "none"}, "notes_on_the_results": {"notes": ["The gap of these bands, 0.95 eV, is well under HSE06's with spin–orbit coupling, 1.89, so their edges may be other states than the real ones, or have other shapes.", "The remaining notes are on the crystal's structure and ground state.", "Its volume ends 5% smaller than in the measured structure from which it began."], "on_the_method": {"known_error": "We have no test on bands as narrow as its electrons' and holes', whose masses depend strongly on the functional, and whose real carriers often hop as small polarons."}}, "run_times": {"this_property": ["r²SCAN+rVV10 single point with band energies, 6 runs (40 atoms, 60 k-points): from 15 s (bands at 2 k-points) to 2.2 min (bands at 320 k-points) on 16 vCPUs (AMD EPYC), summing to 6.7 min.", "BoltzTraP2, band interpolation and Boltzmann transport (40 atoms, 10 bands, 439 irreducible k-points): 6 s on 4 vCPUs (Intel Xeon).", "Together these used 1.8 vCPU-hours."]}}